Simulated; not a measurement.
{"formula": "LiOH·H2O", "space_group": "C2/m", "property": "Seebeck coefficient against doping and temperature", "of": {"carriers": "holes"}, "method": {"name": "Boltzmann equation at a constant relaxation time, on r²SCAN's bands with spin–orbit coupling and without rVV10", "program": "The DFT code and BoltzTraP2 26.3.1", "known_error": "In our only tests with gaps over 1 eV in r²SCAN, on three oxides and TiCoSb, whose gaps reach 2.2 eV, it fell short of all 14 measured coefficients, typically by a third."}, "notes": ["BoltzTraP2 interpolated the bands from 399 k-points that symmetry leaves distinct, and misses further points near the edges by about 1 meV.", "Each mass is that of one parabolic band with as many holes and the same conductivity or Seebeck coefficient.", "The values without an axis are for grains of all orientations side by side. In so low a symmetry the axes are the conductivity's principal ones, which are found anew at each doping and temperature.", "While one sign of carrier conducts, the coefficient depends on how the relaxation time changes with energy, and not on its length. The second set of values has scattering in proportion to the density of states, which in doped crystals missed measurements by more, nearly always falling short, and sometimes had the wrong sign.", "Doping only moves the Fermi level in the static crystal's bands, which is crude at 10²¹ per cm³. Phonon drag and polarons are left out, and whether the crystal can be so doped or so heated isn't calculated.", "The remaining notes are on the crystal's structure and ground state.", "The gap in r²SCAN+rVV10 is typically 20 to 30% too narrow, by our tests."], "caution": "Some of these results are doubtful; see the notes after them.", "structure": {"cell": {"a": 7.25, "b": 8.207, "c": 3.127, "beta": 109.19}, "sites": [["Li", "4g", 0, 0.1524, 0], ["O", "4h", 0, 0.2935, 0.5], ["O", "4i", 0.2158, 0, 0.0976], ["H", "4i", 0.2395, 0, 0.8108], ["H", "8j", 0.1127, 0.3687, 0.6457]], "relaxed_in": "r²SCAN+rVV10", "starting_structure": "a calculated one from the Materials Project"}, "values": {"net_doping_per_cm3": [1e+18, 1e+19, 1e+20, 1e+21], "seebeck_coefficient_microvolt_per_K": {"300 K": [758, 560, 365, 194], "600 K": [848, 650, 452, 256], "900 K": [883, 685, 486, 288]}, "seebeck_coefficient_with_scattering_by_density_of_states_microvolt_per_K": {"300 K": [649, 451, 259, 109], "600 K": [778, 580, 384, 200], "900 K": [840, 641, 444, 251]}, "seebeck_coefficient_by_axis_microvolt_per_K": {"best conducting": {"300 K": [770, 572, 377, 200], "600 K": [849, 650, 452, 255], "900 K": [881, 683, 485, 286]}, "second": {"300 K": [749, 551, 357, 191], "600 K": [851, 652, 454, 260], "900 K": [885, 687, 489, 291]}, "third": {"300 K": [720, 522, 327, 155], "600 K": [820, 622, 424, 232], "900 K": [878, 680, 482, 287]}}, "conductivity_over_relaxation_time_1e18_per_ohm_m_s": {"300 K": [0.0064, 0.064, 0.64, 6.2], "600 K": [0.0054, 0.054, 0.54, 5.3], "900 K": [0.0045, 0.045, 0.45, 4.4]}, "conductivity_over_relaxation_time_by_axis_1e18_per_ohm_m_s": {"best conducting": {"300 K": [0.0098, 0.098, 0.98, 9.9], "600 K": [0.0087, 0.087, 0.87, 8.5], "900 K": [0.0072, 0.072, 0.72, 7.0]}, "second": {"300 K": [0.0082, 0.082, 0.81, 7.5], "600 K": [0.0068, 0.068, 0.68, 6.6], "900 K": [0.0057, 0.057, 0.57, 5.6]}, "third": {"300 K": [0.0013, 0.013, 0.13, 1.1], "600 K": [0.00083, 0.0083, 0.082, 0.75], "900 K": [0.00064, 0.0064, 0.063, 0.6]}}, "fermi_level_below_the_valence_band_top_eV": {"300 K": [-0.15, -0.09, -0.03, 0.04], "600 K": [-0.38, -0.26, -0.14, -0.01], "900 K": [-0.62, -0.44, -0.27, -0.08]}, "conductivity_mass_in_electron_masses": {"300 K": [4.4, 4.4, 4.4, 4.6], "600 K": [5.2, 5.2, 5.2, 5.3], "900 K": [6.2, 6.2, 6.3, 6.4]}, "seebeck_mass_in_electron_masses": {"300 K": [7.7, 7.8, 7.9, 9.1], "600 K": [7.8, 7.8, 7.8, 7.7], "900 K": [6.8, 6.8, 6.8, 6.7]}, "highest_power_factor_over_relaxation_time_1e10_W_per_m_K2_s": {"300 K": 23, "600 K": 35, "900 K": 37}, "doping_at_that_power_factor_per_cm3": {"300 K": 1e+21, "600 K": 1e+21, "900 K": 1e+21}, "seebeck_coefficient_at_that_power_factor_microvolt_per_K": {"300 K": 194, "600 K": 256, "900 K": 288}, "gap_of_these_bands_eV": 5.56}, "ground_state": {"method": "r²SCAN+rVV10", "program": "dft", "energy_above_hull_meV_per_atom": 0, "magnetic_order": "none"}, "notes_on_the_results": {"notes": ["The bands have a gap of 5.56 eV, against a gap of 5.56 eV without spin–orbit coupling.", "Within 0.3 eV of their top, the valence bands have maxima at the zone-boundary point k = (1, 0, −0.5) (one valley) and at the zone-boundary point k = (1, 0, −0.5) (one valley, 0.19 eV lower). Here k is in the reciprocal axes of the conventional cell. Valleys with a barrier of under 15 meV between them count as one.", "The highest power factor is sought among the dopings of 10¹⁷ to 10²¹ per cm³ that give the coefficient the carriers' own sign, and leave the Fermi level within 0.5 eV of the gap. At 300, 600 and 900 K it is still rising at one of those limits.", "The remaining notes are on the crystal's structure and ground state.", "Learned potentials relaxed some other structures of this formula and put them higher, and DFT didn't calculate them, so one may still be lower."]}, "run_times": {"this_property": ["r²SCAN single point, 2 runs (12 atoms): 7 s (112 k-points) and 11 s (432 k-points) on 4 vCPUs (AMD EPYC).", "r²SCAN single point with band energies (12 atoms, 112 k-points, bands at 209 k-points): 6 s on 16 vCPUs (AMD EPYC).", "r²SCAN single point with band energies (12 atoms, 112 k-points, bands at 20 k-points): 7 s on 4 vCPUs (AMD EPYC).", "r²SCAN+SOC single point with band energies, 3 runs (12 atoms, 112 k-points): from 3 s (bands at 46 k-points) to 5 s (bands at 265 k-points) on 16 vCPUs (AMD EPYC), summing to 13 s.", "BoltzTraP2, band interpolation and Boltzmann transport (12 atoms, 7 bands, 399 irreducible k-points): 8 s on 4 vCPUs (AMD EPYC).", "BoltzTraP2, band interpolation and search for valleys (12 atoms, 7 bands, 399 irreducible k-points): 4 s on 4 vCPUs (AMD EPYC).", "Together these used 7.5 vCPU-minutes."]}}